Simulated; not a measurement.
{"film": "amorphous In–Ga oxide (In:Ga = 1:1)", "defect": "one H in an oxygen vacancy", "method": "Plane-wave PAW DFT in VASP 6.6.1, with the potentials In_d, Ga_d_GW, Zn, O and H, at 450 eV, in a periodic amorphous cell of about 72 metal atoms, made self-consistent at the one k-point (¼, ¼, ¼). Each run begins with a rough one in PBEsol, which in a charged cell gives a BRMIX warning, as it starts from neutral atoms. Every run is a single point at a structure that r²SCAN relaxed in our DFT code, in a cell that a learned potential had quenched. A defect's structure is a minimum from a search about one site. It needn't be the lowest there, nor its charge the stable one. The cell has one defect for about 100 O, and a uniform background cancels any charge. Its O are matched to the perfect film's by the least movement, which also names any vacant site, and a distance from the defect is from the nearest of that site and its H. r²SCAN and LAK are meta-GGAs, and HSE06 is a screened hybrid. A shift is a core electron's binding energy, as XPS sees it, less its element's mean in the perfect cell. An initial-state shift has no hole, and is that of the depth of r²SCAN's 1s level, for the metals too. A shift with the hole comes from the cost in total energy of taking an electron from one atom's O 1s, In 3d, Ga 2p or Zn 2p shell and out of the cell, while the valence electrons relax, without spin, and the atoms and the other core electrons are held. That cost less the 1s level's depth is set against its mean over eight O, or two atoms of that metal, drawn at random from the perfect cell, and the difference is added to the initial-state shift. A defect's cell is aligned with the perfect one on the levels of the half of the atoms that lie furthest from the defect. The atoms described are any hydroxyl's O, the nearest metal to any H on metal and, where electrons are trapped, the nearby metal or pair of metals whose spheres gain most s electrons in r²SCAN. Beside an H, those must also match the metals that hold the electrons in our DFT code. If that leaves no O or no metal, the most changed one is added, which is that within 4 Å whose 1s level the defect moves most, up or down. In, Ga and Zn count as bonded to O within 2.65, 2.35 and 2.5 Å, and to H within 2.45, 2.2 and 2.25, and H to O within 1.3.", "film's_making": "The film is modelled by 8 cubic, periodic and stoichiometric cells of 180 atoms, with no surface and no hydrogen of their own. A learned potential cooled each from a melt, at 10 K/ps from 1,900 to 700 K, at no pressure. r²SCAN relaxed the cells to zero pressure, though a cube keeps a shear stress of about 1 GPa, and aged them: it put a vacancy (neutral, and +2) or a proton at each O, or a hydride beside each metal atom, relaxed, undid that and relaxed again, and kept any form that was over 0.04 eV lower with no O–O or metal–metal bond. A wider search can still find lower ones. A sputtered or ALD film isn't made so, and its structure may differ.", "known_errors": "An initial-state shift can have the wrong sign beside a defect: in our first 450 or so defects, r²SCAN's hole added 0.4 to 1.0 eV at a hydroxyl, and took 0.3 to 1.0 eV from a metal with trapped electrons, 0.2 ± 0.1 from a hydride's metal and 0.1 ± 0.2 from an O beside a vacancy. Beside a charged defect that was alone, with no free carriers, the shifts would be roughly 0.2 eV higher for each positive charge and lower for each negative one, which can be 100% of them, and that isn't added. The few drawn atoms leave the zero of the shifts with a hole unsure by about 0.04 eV, or 8% of a shift of 0.5 eV. In five defects' cells, a cutoff of 600 eV or four k-points moved r²SCAN's shifts by at most 0.01 eV, or 2% of their mean size. Between gases, such shifts were within about 5% of those of PySCF with all electrons, though each metal had only two or three gases. No larger cell was tried, and no second code has repeated a film.", "lab_check": "Against hydroxyls' measured O 1s shifts in eight crystalline hydroxides and oxyhydroxides, r²SCAN's were 14% (0.16 eV) off on average, mostly too small, which passes our bar of 25%. LAK's and HSE06's were 12% off. In amorphous InGaZnO₄, ZnGa₂O₄ and ZnAl₂O₄, seven separations of O 1s from a metal's line, less the same in that metal's own oxide, were 92% (0.23 eV) off in r²SCAN, which misses that bar, though the sources themselves scatter by 0.1 to 0.3 eV. The shifts of metal–metal bonds in GaSe and InSe had the right sign and were 33% too small, but are too few for a test. No shift at a vacancy or a hydride was checked.", "series": "XPS shifts: single H atoms in oxygen vacancies in amorphous In–Ga oxide (In:Ga = 1:1)", "cell": {"name": "cell 7, site 74", "atoms_with_no_defect": "In36 Ga36 O108", "side_Å": 13.26, "film's_density_g/cm³": 6.02}, "charge": "+1", "hydrogen_is": "H on metal", "metals_about_the_vacant_site_in_the_perfect_film": "In3Ga", "atoms_within_4_Å_of_the_defect_or_described_below,_by_their_numbers_in_this_cell,_xyz_in_Å": "the vacant site: 0.17 -0.32 -0.18; H 179: 0.00 0.00 0.00; Ga 64: -0.10 1.48 -0.61; In 21: 1.17 -0.30 1.91; O 122: 1.37 1.37 -1.80; In 25: 1.46 -0.61 -2.47; O 174: 0.40 -2.35 -1.86; O 110: -0.61 0.70 2.51; O 74: 0.30 -2.13 1.79; In 6: -1.36 -2.34 0.69; O 116: -1.73 1.57 -1.50; O 176: 2.45 1.15 0.93; O 163: 0.40 2.96 0.42; O 144: -2.46 -2.13 -0.97; O 96: 2.86 -1.62 1.36; O 136: 3.36 -0.73 -1.61; Ga 39: 3.63 0.77 -0.48; O 171: -3.09 -1.29 1.44; O 120: -0.26 -0.64 -3.85; Ga 44: 1.95 2.83 1.57; In 2: -2.80 0.46 2.59; O 85: -3.17 1.88 1.12; Ga 63: -3.42 1.64 -0.67; Ga 36: 0.84 -4.02 -1.17; Ga 62: -0.53 -2.48 -3.47", "atoms": [{"line": "O 1s of atom 74", "is": "the most changed O within 4 Å", "neighbours_(and_how_many_O_each_metal_has)": "Ga at 1.85 Å (4 O), In at 2.00 Å (5 O), In at 2.03 Å (5 O)", "from_the_defect_Å": 2.68, "in_the_perfect_film": "Ga at 1.81 Å (4 O), In at 2.01 Å (6 O), In at 2.03 Å (6 O)", "moved_from_there_Å": 0.08, "initial-state_shift_in_r²SCAN_eV": 0.28, "of_which_the_change_from_the_perfect_film_eV": 0.55, "shift_with_the_hole_eV": {"r²SCAN": 0.4, "LAK": 0.38, "HSE06": 0.43}}, {"line": "Ga 2p of atom 64", "is": "the nearest metal to an H on metal", "neighbours": "O at 1.86, 1.87 and 1.90 Å; H at 1.61 Å; nearest metal Ga at 3.18 Å", "from_the_defect_Å": 1.61, "in_the_perfect_film": "O at 1.85, 1.86, 1.88 and 1.90 Å; nearest metal In at 3.00 Å", "moved_from_there_Å": 0.03, "initial-state_shift_in_r²SCAN_eV": 0.93, "of_which_the_change_from_the_perfect_film_eV": 0.33, "shift_with_the_hole_eV": {"r²SCAN": 0.82, "LAK": 0.83, "HSE06": 0.84}}], "other_atoms_within_4_Å": {"columns": "the atom (and its neighbours), its distance from the defect in Å, its initial-state shift in r²SCAN, and the change in that from the perfect film, in eV", "rows": ["In 21 (5 O and 1 H, was 6 O) 2.26 0.26 0.50", "O 122 (InGa2) 2.63 0.86 0.42", "In 25 (5 O, was 6 O) 2.64 0.49 0.26", "O 174 (InGa2) 2.65 0.69 0.29", "O 110 (In2Ga) 2.68 -0.19 0.17", "In 6 (5 O, was 6 O) 2.69 0.33 0.12", "O 116 (InGa2) 2.78 0.71 0.05", "O 176 (InGa2) 2.86 0.74 0.09", "O 163 (Ga3) 3.01 1.11 0.03", "O 144 (In2Ga) 3.29 -0.08 0.16", "O 96 (In3) 3.36 -0.61 0.16", "O 136 (In3Ga) 3.52 0.79 0.15", "Ga 39 (4 O) 3.63 0.56 0.10", "O 171 (In3Ga) 3.64 0.13 0.09", "O 120 (In2Ga2) 3.71 0.69 0.13", "Ga 44 (4 O) 3.79 0.62 0.03", "In 2 (6 O) 3.84 -0.10 0.08", "O 85 (In2Ga) 3.85 0.08 0.05", "Ga 63 (4 O) 3.85 0.16 0.01", "Ga 36 (4 O) 3.89 0.12 0.12", "Ga 62 (4 O) 3.99 0.45 0.12"]}, "initial-state_shifts_in_r²SCAN_of_the_cell's_107_O": {"mean_change_from_the_perfect_film_of_the_13_within_4_Å_eV": 0.18, "greatest_eV": {"here": 1.11, "at_the_same_sites_in_the_perfect_film": 1.08}, "number_over_+0.8_eV": {"here": 4, "at_the_same_sites_in_the_perfect_film": 2}}, "rough_addition_to_the_shifts_beside_the_defect_if_it_were_alone,_with_no_background_or_free_carriers,_as_a_point_charge_in_the_film's_calculated_static_permittivity_eV": 0.2, "mean_seconds_for_one_hole_on_16_vCPUs,_with_the_last_two_starting_from_r²SCAN's_orbitals": {"the start in PBEsol": 404, "r²SCAN": 642, "LAK": 859, "HSE06": 2530}, "run_times": ["r²SCAN ground state, with core levels and field gradients, in VASP, 2 runs (180 atoms): 663 to 856 s each on 16 vCPUs (AMD EPYC).", "single points with a core hole in r²SCAN, then LAK, then HSE06, in VASP, 2 runs (180 atoms): 2,783 to 6,091 s each on 16 vCPUs (AMD EPYC).", "LAK ground state, with core levels and field gradients, in VASP (180 atoms): 686 s on 16 vCPUs (Intel Xeon).", "HSE06 ground state, with core levels and field gradients, in VASP (180 atoms): 2,241 s on 16 vCPUs (AMD EPYC)."]}